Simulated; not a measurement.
{"film": "Rh", "face": "Rh(111)", "precursor": "Rh(CH2CHCH2)(CO)2", "co_reactants": ["CH3CH(CH3)OH"], "about": "A calculated cycle of thermal atomic layer deposition (ALD), in growth on one face of the film itself, so it says nothing of nucleation on another material. Its values are calculated, and use a measurement only where they say so. The precursor and the process may never have been tried, and volatility wasn't calculated. * marks an adsorbed species, (g) a gas and (s) a solid. Formulas show which atoms are joined, and no multiple bonds.", "caveat": "In rev-vdW-DF2's tests of this slab with Cl, CO and an adatom, a finer k-mesh than the energies' moved an energy of adsorption by up to 0.01 eV (0.6%), a wider cell (where the site was the same) by 0.04 eV (2.1%), and more held layers by 0.06 eV (3.0%), where the percentages are of those energies' mean size. The clean slab has no moment in rev-vdW-DF2, but r²SCAN+rVV10 has a magnetic state that is 3 meV an atom lower, which isn't used.", "series": ["Thermal ALD on Rh(111) with CH3CH(CH3)OH, in which the metal's precursor changes", "Thermal ALD on Rh(111) from Rh(CH2CHCH2)(CO)2, in which the co-reactant changes", "Thermal ALD from Rh(CH2CHCH2)(CO)2 and CH3CH(CH3)OH, in which the film or its face changes"], "conditions": "Rh(CH2CHCH2)(CO)2 at 10 Pa for 2 s, then CH3CH(CH3)OH at 100 Pa for 10 s, each followed by 5 s in vacuum.", "method": {"slab": "The slab was cut from the crystal at rev-vdW-DF2's lattice (a = 3.811 Å), and is 6.6 Å thick, with its lowest 50% of atoms held.", "dft": "Plane-wave PAW DFT in our DFT code. Each adsorbed fragment and each step was calculated alone on a slab about 11 to 14 Å wide. Learned potentials proposed poses and paths, and rev-vdW-DF2 gave the structures and the adsorbates' harmonic vibrations. r²SCAN+rVV10, optB88-vdW and RPBE are single points on those. optB88-vdW is close kin to rev-vdW-DF2, so their agreement shows little. RPBE has no dispersion, and can leave a molecule unbound on those structures, which acts as a false barrier to its landing, so its kinetics means little for bulky precursors.", "network": "The steps were listed by rule: the loss of each ligand, the scissions of small fragments, chosen transfers of H and of ligands, and the ways to volatile products. A step outside that list may be faster. A metal complex or silane that any of our cycles doses is taken only in the pose in which it lands, even where a step makes it on the face. Some have a form that is lower by 0.2 to about 2 eV, so such a step can be far too slow. A larger ligand breaks down only by the one or two routes that a rough search with the learned potential PET-MAD found easiest, and takes H in one order. That choice matters: for one Ru precursor, adding other cycles' carbon fragments cut the growth 7 to 600 times, and the precursor's own deposition thousands of times.", "rates": "Harmonic transition-state theory, on the adsorbates' own modes less a saddle's lowest, with those under 50 cm⁻¹ raised to that, and ideal gases with their full entropy. There's no tunnelling, and equivalent paths count once. Diffusion and a molecule's landing in its adsorbed state are assumed to have no barrier. An atom joins or leaves a solid, with no barrier, as a bare adatom. On a flat face a lone one usually lies well above the solid, so the last ligand may leave more easily at a real step or island. A metal atom can also do so with one of the face's O, as at a kink, and in a further run with one halogen. Either can give etching, which may or may not be real. Where DFT's layers of a compound film's own elements, or of Al or Zn, gather into islands, atoms also pass straight between those and the solids, which can speed etching as well as growth, though a step's values are a lone adatom's. Other atoms first have to leave theirs.", "simulation": "Our own mean-field rate equations, with 15 sites a nm² and nothing fitted to measurements, ran from the clean face for up to 100 cycles. Residues can go on building up for thousands, so even a growth that isn't marked as still changing may later fall, or stop. By-products never return, one with a metal, Si or B but no C or H leaves no faster than its vapour pressure in that functional allows (where it isn't also a reactant, and the calculated solids and 100 Pa of O2 can make it up; RPBE's is often many powers of ten above the others', and can give false etching), and the face keeps its structure. In a cycle, residues stay on top and block the face, and a solid that their chemical potentials favour is only noted. The precursor was also run by itself, on the steps that all its cycles on this face share, and once more with its metal's carbides, nitrides, oxides and phosphides free to grow and one atomic layer of the film within reach. Any carbon of its own can also become graphite, with no barrier, in a third such run, and in no other. In those three its own O, and its N except on a nitride, are crowded as its other fragments are. No other solid has a surface of its own, so the model can miss the growth of an oxide that ends a real window. The cycles ended sooner only where they repeated exactly, or were very slow to integrate. Any others are marked as still changing if their deposit varied by over 5% plus 0.005 atoms a nm² in the last 30, unless they swing. A swing's mean can depend on the time steps. Bare foreign adatoms that are under 1e-20 a site name no solid, unless the face also holds islands of them, or bare carbon chains.", "crowding": "A fragment's binding weakens as in DFT's layers of it, or of one with the same two or more atoms other than H, and steeply beyond the densest, which a small cell can make too sharp for a large ligand. Any other, and NH3, is raised by the layer's spreading pressure times its van der Waals footprint, and if it's volatile by at most its binding. Any attraction in DFT's layers is left out, unless single atoms gather into islands. A gas with a calculated vapour pressure counts as volatile above 1e-4 Pa, a sharp switch that can itself start or stop the growth. Only this cycle's own layers lend their curves, so another cycle on this face may crowd the same fragment differently. A molecule that may lie on top of the layer takes almost no room, so one that evaporates slowly can pile up past a layer. A metal complex's saddle is raised as its reactants are, and any other by the mean of its two sides. There are no hydrogen bonds between unlike species, so NH3 and H2O are hindered too much. In 5678 of our rev-vdW-DF2 calculations of a fragment or a saddle in a layer of another, made after this rule was chosen, the mean rise was 0.52 eV, and 0.80 eV by this rule, whose mean error was 0.50 eV (77% of the rises' mean size). 40% of those layers were of O, CO, Cl or F, and 75% on pure metals. A full layer can jam, since a step's products need their whole size in it, which can give a false lack of growth. Growth can be very sensitive to those sizes: making one residue 7% smaller cut one cycle's a hundredfold, and giving fragments that differ only in H their own sizes, in place of one, moved some onsets by over 200 K, in several functionals alike. The model also assumes that H crowds only H, that bare metal atoms crowd only each other, that a co-reactant's own O, N, halogen, Si, B, Al or Zn species crowd only each other (but for O beside a halide or oxide precursor), and that all the rest crowd each other. In DFT's layers those groups do crowd each other. The assumption stands in for a real layer's defects and for reactions on top of it, so the groups' amounts can add up to more than a real face holds. One further run has a single group. Where a layer was calculated in two cells, and its lone fragment binds more strongly in the wider one than in the narrower, that gain is left out, as is any smaller repulsion."}, "checks_against_measurements": ["This model missed our pass mark against published processes (70% of each outcome right, and temperatures within 50 K, better than guessing their median and 75% in order). So did an earlier version, whose cases guided its changes. It ran at its own doses, on flat faces, and is fitted to no case, but wasn't built blind to any. Growth counted, self-limited or not, at any temperature that the paper tried, unless one foreign solid stayed favoured. The figures are rev-vdW-DF2's. Its new cases are too few for a pass. Of 6 processes that grew the metal, it grew it in 3, but all of those are just old cases with one more dose. In 6 that grew an oxide or a nitride, it grew no metal, but nothing else either. For 7 precursors, its temperatures of decomposition were a mean 219 K from the published ones (42% of the absolute temperature; +162 K with its sign), or 120 K (23%; +40 K) if their carbon can become graphite, against 85 K for guessing their median. Many of the published ones are only upper bounds, and one is disputed. On the old cases, which are no test of the changes, it grew the metal in 19 of the 24 that did (RPBE in 4, and rev-vdW-DF2 in 2 if every adsorbate crowds every other), and wrongly in 3 of the 11 that didn't. It was off by 78 K (16%; +58 K) in 18 lowest reported temperatures of growth, against 47 K for guessing, and by 267 K (50%; +255 K) in 8 of decomposition, or 126 K (24%; +37 K) with graphite, against 86 K. Temperatures outside 50 to 650 °C count as those ends, and without graphite 9 of the 15 precursors didn't decompose below 650 °C. Most of the processes that grew the metal burn the ligands of Ru, Rh or Ir, and none confirms the model's growth from a chloride, or of a silicide or an aluminide.", "Against the tabulated enthalpies of 26 whole reactions of 12 precursors (halides, carbonyls and RuO₄), for each molecule of precursor, the mean absolute error was 1.57 eV (47% of the mean size) in rev-vdW-DF2, 1.59 (47%) in r²SCAN+rVV10, 1.94 (57%) in optB88-vdW and 1.76 (52%) in RPBE. Every one was too far uphill in every method, so the methods' spread doesn't show this error. VASP repeated three of them in all but RPBE, and was a further 0.05 to 0.36 eV uphill (2% to 13% of the error). In rev-vdW-DF2, 93 differences between them of over 0.3 eV (5.1 on average) were 15% off, and 95% had the right sign. So rev-vdW-DF2 missed our pass mark (0.5 eV and 15%). For 3 that burn two precursors' ligands, the mean absolute error was 5.53 eV (8.9% of the mean size) in rev-vdW-DF2, 4.46 (7.1%) in r²SCAN+rVV10, 5.67 (9.1%) in optB88-vdW and 4.88 (7.8%) in RPBE. So rev-vdW-DF2 missed our pass mark (the same).", "Against 15 barriers of small molecules on Ru, Rh, Ir and NiAl, derived from measurements (three are those of functionals that match molecular beams, one of them RPBE), the mean absolute error was 0.41 eV (46% of the mean size) in rev-vdW-DF2, 0.50 (55%) in r²SCAN+rVV10, 0.35 (39%) in optB88-vdW and 0.16 (18%) in RPBE. On average rev-vdW-DF2 put the 7 from the gas 0.56 eV (77%) too low, the 5 splittings on the surface 0.29 eV (31%) too low and the 3 recombinations 0.28 eV (22%) too high. In rev-vdW-DF2, 29 differences between them of over 0.2 eV (0.87 on average) were 58% off, and 86% had the right sign. So rev-vdW-DF2 missed our pass mark (0.2 eV and 25%, with differences under 50% off and 85% right in sign). RPBE met it. Trends between faces are barely tested. No measured case had a halogen, a precursor or a large ligand, or was on Mo or a silicide.", "Against 9 binding energies of H, O and small molecules on Ru, Rh and Ir, derived from measurements, the mean absolute error was 0.33 eV (29% of the mean size) in rev-vdW-DF2, 0.49 (43%) in r²SCAN+rVV10, 0.33 (29%) in optB88-vdW and 0.29 (25%) in RPBE. In rev-vdW-DF2, all of them were too strong. RPBE's error is mostly that of NH₃ and two alkanes, which it binds too weakly or not at all. In rev-vdW-DF2, 7 differences between them of over 0.2 eV (0.61 on average) were 25% off, and 100% had the right sign. So rev-vdW-DF2 missed our pass mark (0.2 eV and 25%, with differences under 50% off and 85% right in sign). Trends between faces are barely tested. No measured case had a halogen, a precursor or a large ligand, or was on Mo or a compound."], "this_network": {"fragments": 61, "steps": {"with a saddle": 91}, "layers": 11}, "how_steps_are_given": "Each functional's list is the reaction energy and the barrier (electronic, in eV), and log10 of the rate constant per second at 200, 300 and 400 °C. All are for the bare face, and count from reactants that lie apart, so crowding changes them. A rate is the constant times each reactant's coverage, and a landing's is for one site at its dose's pressure. The bonds and the prefactor are rev-vdW-DF2's, and the prefactor goes with the electronic barrier at 300 °C. The lists of fastest steps rank only scissions, chosen transfers and desorption, and not additions or most other reverse steps, which may be faster.", "cycle": {"simulation": "rev-vdW-DF2's at 225 °C", "outcome": "unlimited growth, with solid C favoured", "its last cycle's balance for each Rh atom, to two figures, without traces but with side reactions, which an endless supply of gas can make huge": "Rh(CH2CHCH2)(CO)2(g) → Rh(s) + 1.5 C2H2(g) + 2 CO(g) + 0.99 H2(g)", "doubt": "For its gases to leave at 225 °C, the model's crowding has to weaken their binding: C2H2's by at least 1.0 eV. On a real face they may stay, or react in another way.", "route": "One closed route along that cycle's net flows, for one unit of Rh. Others run beside it, so its net reaction needn't be the balance. On balance this route takes up no CH3CH(CH3)OH.", "net": {"reaction": "Rh(CH2CHCH2)(CO)2(g) → Rh(s) + 3/2 C2H2(g) + 2 CO(g) + H2(g)", "electronic energy, and free energy at 200, 300 and 400 °C with each gas at 1 bar, in eV": {"rev-vdW-DF2": [4.58, 1.88, 1.4, 0.92], "r²SCAN+rVV10": [4.89, 2.19, 1.71, 1.23], "optB88-vdW": [4.47, 1.76, 1.28, 0.8], "RPBE": [4.52, 1.82, 1.34, 0.86]}, "agreement": "The functionals agree on the sign at 300 °C, where they differ by up to 0.43 eV, or 30% of its mean size.", "by_other_methods": {"about": "Enthalpy at 298 K, partly from measurement. The gases and the solid's free atoms are in each method, in Gaussians, with rev-vdW-DF2's vibrations. The atoms condense by their elements' measured enthalpies of sublimation (CRC Handbook, 2000), and a compound forms from its elements in rev-vdW-DF2. It has no spin–orbit coupling, whose lowering of a heavy atom would put deposition further downhill. No rate or simulation uses it. Against the tabulated enthalpies of 12 reductions of gaseous halides and oxides by H₂, the mean absolute error was 0.46 eV (20% of the mean size) in ωB97M-V, 0.55 (23%) in ωB97M(2) and 0.35 (15%) in CCSD(T). So ωB97M-V missed our pass mark (0.5 eV and 15%). On the 26 reactions by which the slabs' methods were checked, the mean absolute error was 0.72 eV (21% of the mean size) in ωB97M-V, 0.85 (25%) in ωB97M(2) and 0.32 (9.4%) in CCSD(T). On the 3 that burn ligands, the mean absolute error was 1.68 eV (2.7% of the mean size) in ωB97M-V, 1.68 (2.7%) in ωB97M(2) and 0.32 (2.1%) in CCSD(T) (on the 1 that gave a value). No scored case had Rh or Ir.", "enthalpy_at_25_°C_eV": {"CCSD(T)": 3.33, "ωB97M-V": 3.06, "ωB97M(2)": 3.64}}}, "doses": [{"dose": "Rh(CH2CHCH2)(CO)2", "sum": "Rh(CH2CHCH2)(CO)2(g) → Rh(s) + 3/2 C2H2(g) + 2 CO(g) + H2(g)", "steps": [{"step": "Rh(CH2CHCH2)(CO)2(g) → Rh(CH2CHCH2)(CO)2*", "rev-vdW-DF2": [-3.27, 0.0, 3.8, 3.7, 3.7], "r²SCAN+rVV10": [-3.78, 0.0, 3.8, 3.7, 3.7], "optB88-vdW": [-3.25, 0.0, 3.8, 3.7, 3.7], "RPBE": [-1.63, 0.0, 3.8, 3.7, 3.7]}, {"step": "Rh(CH2CHCH2)(CO)2* → Rh(CH2CHCH2)(CO)* + CO*", "rev-vdW-DF2": [-0.11, 0.25, 10.7, 11.1, 11.5], "r²SCAN+rVV10": [-0.1, 0.24, 10.8, 11.3, 11.6], "optB88-vdW": [-0.07, 0.26, 10.6, 11.1, 11.4], "RPBE": [-0.14, 0.22, 11.1, 11.5, 11.7], "bonds_at_the_saddle": "Rh–C 2.76 Å", "log10_prefactor": 13.4}, {"step": "Rh(CH2CHCH2)(CO)* → Rh(CH2CHCH2)* + CO*", "rev-vdW-DF2": [0.08, 0.19, 10.6, 11.0, 11.2], "r²SCAN+rVV10": [0.12, 0.2, 10.5, 10.9, 11.1], "optB88-vdW": [0.13, 0.2, 10.5, 10.9, 11.1], "RPBE": [0.06, 0.21, 10.4, 10.8, 11.1], "bonds_at_the_saddle": "Rh–O 3.15 Å", "log10_prefactor": 12.6}, {"step": "Rh(CH2CHCH2)* → Rh* + CH2CHCH2*", "rev-vdW-DF2": [0.16, 0.38, 8.5, 9.1, 9.5], "r²SCAN+rVV10": [0.1, 0.34, 9.0, 9.5, 9.8], "optB88-vdW": [0.17, 0.41, 8.1, 8.8, 9.2], "RPBE": [0.56, 0.82, 3.8, 5.2, 6.2], "bonds_at_the_saddle": "Rh–C 2.18 Å", "log10_prefactor": 12.4}, {"step": "CH2CHCH2* → CH2CHCH* + H*", "rev-vdW-DF2": [0.06, 0.53, 8.2, 9.0, 9.5], "r²SCAN+rVV10": [0.0, 0.5, 8.6, 9.3, 9.8], "optB88-vdW": [0.17, 0.66, 6.9, 7.9, 8.6], "RPBE": [0.19, 0.68, 6.7, 7.7, 8.4], "bonds_at_the_saddle": "C–H 1.60 Å", "log10_prefactor": 13.7}, {"step": "CH2CHCH* → CH2CHC* + H*", "rev-vdW-DF2": [-0.22, 0.32, 10.7, 11.1, 11.4], "r²SCAN+rVV10": [-0.28, 0.3, 10.9, 11.3, 11.5], "optB88-vdW": [-0.15, 0.4, 9.9, 10.4, 10.8], "RPBE": [-0.17, 0.38, 10.1, 10.6, 11.0], "bonds_at_the_saddle": "C–H 1.57 Å", "log10_prefactor": 13.9}, {"step": "CH2CHC* → CHCHC* + H*", "rev-vdW-DF2": [0.02, 0.55, 8.4, 9.2, 9.8], "r²SCAN+rVV10": [-0.09, 0.49, 9.1, 9.8, 10.3], "optB88-vdW": [0.13, 0.66, 7.2, 8.2, 9.0], "RPBE": [0.15, 0.68, 7.0, 8.1, 8.9], "bonds_at_the_saddle": "C–H 1.58 Å", "log10_prefactor": 14.1}, {"step": "CHCHC* → CHC* + CH*", "rev-vdW-DF2": [-0.07, 1.14, 2.0, 4.1, 5.5], "r²SCAN+rVV10": [-0.16, 1.19, 1.5, 3.6, 5.1], "optB88-vdW": [0.0, 1.17, 1.7, 3.8, 5.2], "RPBE": [-0.01, 1.18, 1.6, 3.7, 5.2], "bonds_at_the_saddle": "C–C 2.00 Å", "log10_prefactor": 14.1}, {"step": "CHC* + H* → C2H2*", "rev-vdW-DF2": [-0.27, 0.7, 6.0, 7.3, 8.3], "r²SCAN+rVV10": [-0.17, 0.75, 5.4, 6.8, 7.8], "optB88-vdW": [-0.4, 0.7, 6.0, 7.3, 8.3], "RPBE": [-0.39, 0.7, 6.0, 7.3, 8.2], "bonds_at_the_saddle": "C–H 1.61 Å", "log10_prefactor": 13.5}, {"step": "CO* → CO(g)", "times": "2", "rev-vdW-DF2": [2.1, 2.1, -5.7, -1.9, 0.7], "r²SCAN+rVV10": [2.3, 2.3, -7.8, -3.7, -0.8], "optB88-vdW": [2.0, 2.0, -4.6, -1.0, 1.5], "RPBE": [1.58, 1.58, -0.2, 2.7, 4.6], "log10_prefactor": 16.6}, {"step": "2 CH* → C2H2*", "times": "1/2", "rev-vdW-DF2": [0.46, 1.14, 0.6, 2.8, 4.3], "r²SCAN+rVV10": [0.57, 1.21, -0.1, 2.1, 3.7], "optB88-vdW": [0.4, 1.13, 0.7, 2.9, 4.4], "RPBE": [0.4, 1.13, 0.8, 2.9, 4.4], "bonds_at_the_saddle": "C–C 2.31 Å", "log10_prefactor": 12.8}, {"step": "C2H2* → C2H2(g)", "times": "3/2", "rev-vdW-DF2": [2.86, 2.86, -13.0, -7.8, -4.2], "r²SCAN+rVV10": [3.15, 3.15, -16.1, -10.4, -6.4], "optB88-vdW": [2.71, 2.71, -11.5, -6.6, -3.1], "RPBE": [2.1, 2.1, -5.0, -1.2, 1.5], "log10_prefactor": 17.3}, {"step": "2 H* → H2*, with no saddle by assumption", "note": "Many starts of H2* fell apart as they relaxed on the learned potential PET-MAD, so the simulation lets it split and rejoin with no saddle, beside any path that has one. DFT didn't test that.", "reaction_energy_eV": {"rev-vdW-DF2": 0.57, "r²SCAN+rVV10": 0.62, "optB88-vdW": 0.53, "RPBE": 0.53}}, {"step": "H2* → H2(g)", "rev-vdW-DF2": [0.47, 0.47, 9.4, 10.2, 10.7], "r²SCAN+rVV10": [0.65, 0.65, 7.4, 8.6, 9.3], "optB88-vdW": [0.39, 0.39, 10.3, 10.9, 11.3], "RPBE": [0.22, 0.22, 12.0, 12.3, 12.6], "log10_prefactor": 14.3}, {"step": "Rh* → Rh(s)", "reaction_energy_eV": {"rev-vdW-DF2": -1.55, "r²SCAN+rVV10": -1.62, "optB88-vdW": -1.47, "RPBE": -1.36}}]}]}, "competing_reactions": {"fastest_steps_of_each_reactant_and_ligand": {"Rh(CH2CHCH2)(CO)2*": [{"step": "Rh(CH2CHCH2)(CO)2* → Rh(CH2CHCH2)(CO)* + CO*", "values": "as above"}, {"step": "Rh(CH2CHCH2)(CO)2* → Rh(CO)2* + CH2CHCH2*", "note": "Its top is the highest of several saddles.", "rev-vdW-DF2": [-0.18, 0.53, 7.6, 8.4, 9.0], "r²SCAN+rVV10": [-0.3, 0.5, 7.9, 8.7, 9.2], "optB88-vdW": [-0.08, 0.61, 6.8, 7.8, 8.4], "RPBE": [0.23, 0.93, 3.4, 4.9, 6.0], "bonds_at_the_saddle": "Rh–C 2.20 Å", "log10_prefactor": 13.1}, {"step": "Rh(CH2CHCH2)(CO)2* → Rh(CH2CHCH)(CO)2* + H*", "rev-vdW-DF2": [-0.18, 0.69, 6.8, 7.7, 8.4], "r²SCAN+rVV10": [-0.32, 0.57, 8.0, 8.7, 9.3], "optB88-vdW": [-0.02, 0.89, 4.6, 5.9, 6.8], "RPBE": [0.27, 1.21, 1.2, 3.1, 4.5], "bonds_at_the_saddle": "C–H 1.56 Å", "log10_prefactor": 13.8}, {"step": "Rh(CH2CHCH2)(CO)2* → Rh(CH2CHCH2)(CO)2(g)", "rev-vdW-DF2": [3.27, 3.27, -15.7, -9.8, -5.7], "r²SCAN+rVV10": [3.78, 3.78, -21.2, -14.3, -9.5], "optB88-vdW": [3.25, 3.25, -15.5, -9.7, -5.5], "RPBE": [1.63, 1.63, 1.7, 4.6, 6.6], "log10_prefactor": 18.9}], "CH3CH(CH3)OH*": [{"step": "CH3CH(CH3)OH* → CH3CH(CH3)OH(g)", "rev-vdW-DF2": [0.83, 0.83, 8.3, 9.7, 10.6], "r²SCAN+rVV10": [1.03, 1.03, 6.1, 7.9, 9.1], "optB88-vdW": [0.9, 0.9, 7.6, 9.1, 10.1], "RPBE": [-0.06, 0.0, 13.0, 13.1, 13.1], "log10_prefactor": 17.0}, {"step": "CH3CH(CH3)OH* → CH3CH(CH3)O* + H*", "rev-vdW-DF2": [-0.29, 0.79, 6.6, 7.7, 8.5], "r²SCAN+rVV10": [-0.42, 0.83, 6.2, 7.4, 8.2], "optB88-vdW": [-0.26, 0.84, 6.2, 7.3, 8.1], "RPBE": [0.01, 0.97, 4.8, 6.2, 7.2], "bonds_at_the_saddle": "O–H 1.54 Å", "log10_prefactor": 14.7}, {"step": "CH3CH(CH3)OH* → CH3CH(CH2)OH* + H*", "rev-vdW-DF2": [0.0, 0.68, 6.4, 7.4, 8.1], "r²SCAN+rVV10": [-0.11, 0.63, 6.9, 7.8, 8.5], "optB88-vdW": [0.08, 0.78, 5.2, 6.4, 7.3], "RPBE": [0.27, 0.92, 3.8, 5.2, 6.3], "bonds_at_the_saddle": "C–H 1.49 Å", "log10_prefactor": 13.3}], "CH2CHCH2*": [{"step": "CH2CHCH2* → CH2CHCH* + H*", "values": "as above"}], "CO*": [{"step": "CO* → CO(g)", "values": "as above"}, {"step": "CO* → C* + O*", "rev-vdW-DF2": [0.96, 2.8, -16.9, -11.8, -8.2], "r²SCAN+rVV10": [0.79, 2.83, -17.2, -12.1, -8.4], "optB88-vdW": [1.0, 2.84, -17.4, -12.2, -8.5], "RPBE": [1.24, 3.04, -19.5, -13.9, -10.0], "bonds_at_the_saddle": "C–O 1.86 Å", "log10_prefactor": 12.8}]}, "the_precursor_alone": {"about": "One dose and purge of the precursor on the clean face at 400 °C, in rev-vdW-DF2's simulation.", "gases_given_off_less_taken_up_per_nm2": {"CO(g)": 610, "C2H2(g)": 450, "H2(g)": 310, "Rh(CH2CHCH2)(CO)2(g)": -300, "CH3CHCH2(g)": 0.23}, "left_on_each_nm2": {"CCHC*": 3.6, "C2*": 0.52, "C*": 0.12}, "one_of_its_routes": "Rh(CH2CHCH2)(CO)2(g) → Rh(s) + 3/2 C2H2(g) + 2 CO(g) + H2(g)", "steps": [{"step": "Rh(CH2CHCH2)(CO)2(g) → Rh(CH2CHCH2)(CO)2*", "values": "as above"}, {"step": "Rh(CH2CHCH2)(CO)2* → Rh(CH2CHCH2)(CO)* + CO*", "values": "as above"}, {"step": "Rh(CH2CHCH2)(CO)* → Rh(CH2CHCH2)* + CO*", "values": "as above"}, {"step": "Rh(CH2CHCH2)* → Rh* + CH2CHCH2*", "values": "as above"}, {"step": "CH2CHCH2* → CH2CHCH* + H*", "values": "as above"}, {"step": "CH2CHCH* → CH2CHC* + H*", "values": "as above"}, {"step": "CH2CHC* → CHCHC* + H*", "values": "as above"}, {"step": "CHCHC* → CCHC* + H*", "rev-vdW-DF2": [0.23, 0.75, 6.4, 7.6, 8.4], "r²SCAN+rVV10": [0.19, 0.75, 6.4, 7.6, 8.4], "optB88-vdW": [0.32, 0.84, 5.5, 6.8, 7.8], "RPBE": [0.29, 0.81, 5.8, 7.1, 8.0], "bonds_at_the_saddle": "C–H 1.63 Å", "log10_prefactor": 14.2}, {"step": "CCHC* → CHC* + C*", "rev-vdW-DF2": [-0.02, 1.13, 2.1, 4.2, 5.6], "r²SCAN+rVV10": [-0.18, 1.13, 2.2, 4.2, 5.6], "optB88-vdW": [0.04, 1.13, 2.2, 4.2, 5.6], "RPBE": [0.07, 1.18, 1.6, 3.7, 5.2], "bonds_at_the_saddle": "C–C 2.15 Å", "log10_prefactor": 14.1}, {"step": "CHC* + H* → C2H2*", "values": "as above"}, {"step": "CO* → CO(g)", "times": "2", "values": "as above"}, {"step": "C* + H* → CH*", "rev-vdW-DF2": [-0.28, 0.74, 5.5, 6.9, 7.8], "r²SCAN+rVV10": [-0.17, 0.82, 4.7, 6.2, 7.3], "optB88-vdW": [-0.35, 0.74, 5.5, 6.9, 7.9], "RPBE": [-0.37, 0.73, 5.6, 7.0, 8.0], "bonds_at_the_saddle": "C–H 1.61 Å", "log10_prefactor": 13.4}, {"step": "2 CH* → C2H2*", "times": "1/2", "values": "as above"}, {"step": "C2H2* → C2H2(g)", "times": "3/2", "values": "as above"}, {"step": "2 H* → H2*, with no saddle by assumption", "values": "as above"}, {"step": "H2* → H2(g)", "values": "as above"}, {"step": "Rh* → Rh(s)", "values": "as above"}]}, "by_thermodynamics": {"about": "Each reactant's most favourable overall reaction by itself or with the film, whatever its rate, among the calculated solids and this network's gases, by rev-vdW-DF2's free energy at 300 °C.", "Rh(CH2CHCH2)(CO)2": {"reaction": "Rh(CH2CHCH2)(CO)2(g) → Rh(s) + 11/4 C(s) + CO2(g) + 5/4 CH4(g)", "electronic energy, and free energy at 200, 300 and 400 °C with each gas at 1 bar, in eV": {"rev-vdW-DF2": [-2.98, -3.39, -3.47, -3.55], "r²SCAN+rVV10": [-3.1, -3.51, -3.59, -3.67], "optB88-vdW": [-2.92, -3.33, -3.41, -3.49], "RPBE": [-2.18, -2.58, -2.67, -2.74]}, "agreement": "The functionals agree on the sign at 300 °C, where they differ by up to 0.92 eV, or 28% of its mean size."}, "CH3CH(CH3)OH": {"reaction": "CH3CH(CH3)OH(g) → 1/2 C(s) + 1/2 CO2(g) + 2 CH4(g)", "electronic energy, and free energy at 200, 300 and 400 °C with each gas at 1 bar, in eV": {"rev-vdW-DF2": [-0.65, -1.7, -1.89, -2.07], "r²SCAN+rVV10": [-0.63, -1.68, -1.87, -2.05], "optB88-vdW": [-0.7, -1.75, -1.94, -2.12], "RPBE": [-0.94, -1.99, -2.18, -2.36]}, "agreement": "The functionals agree on the sign at 300 °C, where they differ by up to 0.31 eV, or 16% of its mean size."}}, "decomposition_in_the_gas": {"method": "Single points in Gaussian bases in our DFT code, on PBE0-D3(BJ) structures, for the single steps that a search with the learned potential OrbMol-v2 found likeliest. Saddles have transition-state theory's rates, and bonds that break without one a ceiling, from rejoining at every collision. The rates are for 10 Pa of the vapour in 100 Pa of N2, and are forward ones alone, so less is lost where the products rejoin. Surfaces, chains and routes of several steps aren't counted, and can be far faster. Against 5 measured rates of silanes' and aluminium alkyls' eliminations at high pressure, the rates were off by a mean factor of 18.1 in ωB97M-V, 19.8 in PBE0-D3(BJ) and 86.0 in r²SCAN-D4. As free-energy barriers, in ωB97M-V, 8 differences between them of over 0.2 eV (0.68 on average) were 29% off, and 100% had the right sign. So ωB97M-V missed our pass mark (tenfold, with differences under 50% off and 85% right in sign). No transition metal's rate was checked, nor the slowing at low pressure. These rates aren't in the simulation.", "Rh(CH2CHCH2)(CO)2": {"fastest_at_400_°C": "Rh(CH2CHCH2)(CO)2 → Rh(CH2CHCH2)(CO) + CO", "log10 of a ceiling on the calculated channels' forward rate per second at 200, 300 and 400 °C": {"ωB97M-V": [-1.3, 1.8, 3.7], "PBE0-D3(BJ)": [-3.8, 0.0, 2.5], "r²SCAN-D4": [-5.3, -1.3, 1.5], "ωB97M(2)": [-3.3, 0.4, 2.8], "CCSD(T)": [-2.2, 1.2, 3.3]}}, "CH3CH(CH3)OH": {"fastest_at_400_°C": "CH3CH(CH3)OH → CH3CHCH2 + H2O", "log10 of the calculated channels' forward rate per second at 200, 300 and 400 °C": {"ωB97M-V": [-16.1, -10.9, -7.3], "PBE0-D3(BJ)": [-15.7, -10.5, -6.9], "r²SCAN-D4": [-14.0, -9.2, -5.6], "ωB97M(2)": [-16.6, -11.3, -7.6], "CCSD(T)": [-16.9, -11.6, -7.8]}}}}, "simulated_growth": {"about": "Simulated every 25 °C. Growth is the metal's atoms a nm² in the last cycle, and counts from 0.15. It's unlimited, as in chemical vapour deposition, if it's over 30 or if a dose of the precursor by itself still deposits over a quarter as much after 200 to 1,900 s of it, on the shared steps, which lack any traps or routes that this cycle's add. That deposit may then still be changing, by tenfold or more. What one reactant deposits otherwise is named at about that share, and etching is a net loss of the metal. Such rates assume an endless supply of gas. Self-limited growth needn't be saturated, since the cycle may clear the residues that stop a reactant by itself. A window is where growth is self-limited, the metal's share of the deposit is within 9 at.% of the film's, the precursor doesn't go on depositing with its residues, and no foreign solid is named. One is named only if it's favoured at the end of every dose (in unlimited growth, of the precursor's), among the elements and the incomplete set of compounds, nearly all binary, that were calculated. The face also has to hold over one atom a nm² of each of its foreign elements, even if only in whole ligands, so a solid may be favoured within a window too. Of several, the one that gains most for each of its atoms is named, though another may be more stable. All four functionals put every checked deposition from a halide, a carbonyl or RuO4 too far uphill, by about half of its enthalpy's mean size, so a lack of growth, or etching, may be false even where they agree.", "doubt": "The precursor's carbon has no sink in the model's main runs, so any that stays shuts the face, and limits the growth by assumption. A lack of deposition by the precursor alone, or a window's upper end, is therefore no sign that it's stable. In the other limit, if its carbon can also become graphite with no barrier, which may be too easy, the precursor alone first goes on depositing at 200 °C in rev-vdW-DF2. Only bare C atoms and chains become graphite, so any other fragments can jam the face, and delay that by over 100 K.", "rev-vdW-DF2": {"outcomes": {"50 to 200 °C": "no growth of Rh, with solid C favoured", "225 to 650 °C": "unlimited growth, with solid C favoured"}, "°C": [100, 150, 200, 250, 300, 350, 400], "Rh in a cycle": [0, 0.0071, 0.051, 1.2, 13, 77, 300], "Rh from the precursor alone, with no sink for its carbon": [0, 0, 0.053, 1.2, 13, 77, 300], "Rh from the precursor alone, if its residues can form solids, and its carbon graphite, with no barrier": [0, 0, 4.1, 6.1, 40, 430, 3400], "C left in broken ligands by its first dose": [7.2, 12, 12, 12, 12, 12, 12], "at_200_°C_where_the_cycles_give_no_growth": {"left_on_each_nm2": {"CCHC*": 4.0}, "most_limiting_step": "CCHC* → CHC* + C*, in the dose and purge of Rh(CH2CHCH2)(CO)2. Its barrier on the bare face is 1.13 eV. Made ten times faster both ways, it raises the growth a few cycles later from 0.051 to 0.12, the most of 13 tried that pile up no residue. Over the last 20 of 200 more cycles the mean growth is 0.12 with that haste, and 0.051 without."}}, "r²SCAN+rVV10": {"outcomes": {"50 to 200 °C": "no growth of Rh, with solid C favoured", "225 to 650 °C": "unlimited growth, with solid C favoured"}, "°C": [100, 150, 200, 250, 300, 350, 400], "Rh in a cycle": [0.0061, 0, 0.074, 0.54, 6.2, 46, 220], "Rh from the precursor alone, with no sink for its carbon": [0.009, 0, 0.043, 0.53, 6.2, 46, 220], "Rh from the precursor alone, if its residues can form solids, and its carbon graphite, with no barrier": [0.009, 0, 0.085, 5.0, 18, 170, 1400], "C left in broken ligands by its first dose": [7.1, 7.9, 12, 12, 12, 12, 12], "at_200_°C_where_the_cycles_give_no_growth": {"left_on_each_nm2": {"CCHC*": 4.1, "CH3C*": 0.091}, "most_limiting_step": "C2H2* → C2H2(g), in the dose and purge of CH3CH(CH3)OH. Its barrier on the bare face is 3.15 eV. Made ten times faster both ways, it raises the growth a few cycles later from 0.074 to 0.12, the most of 11 tried that pile up no residue. Over the last 20 of 200 more cycles the mean growth is 0.12 with that haste, and 0.074 without."}}, "optB88-vdW": {"outcomes": {"50 to 175 °C": "no growth of Rh, with solid C favoured", "200 to 650 °C": "unlimited growth, with solid C favoured"}, "°C": [100, 150, 200, 250, 300, 350, 400], "Rh in a cycle": [0, 0.024, 0.18, 4.6, 69, 610, 3100], "Rh from the precursor alone, with no sink for its carbon": [0, 0.0088, 0.18, 4.6, 69, 610, 3100], "Rh from the precursor alone, if its residues can form solids, and its carbon graphite, with no barrier": [0, 0.0099, 4.2, 9.3, 90, 940, 6900], "C left in broken ligands by its first dose": [7.5, 12, 12, 12, 12, 12, 12], "at_175_°C_where_the_cycles_give_no_growth": {"left_on_each_nm2": {"CCHC*": 4.0}, "most_limiting_step": "CHCHC* → CHC* + CH*, in the dose and purge of Rh(CH2CHCH2)(CO)2. Its barrier on the bare face is 1.17 eV. Made ten times faster both ways, it raises the growth a few cycles later from 0.049 to 0.2, the most of 12 tried that pile up no residue. Over the last 20 of 200 more cycles the mean growth is 0.2 with that haste, and 0.049 without."}}, "RPBE": {"outcomes": {"50 to 175 °C": "no growth of Rh, with solid C favoured", "200 to 650 °C": "unlimited growth, with solid C favoured"}, "°C": [100, 150, 200, 250, 300, 350, 400], "Rh in a cycle": [0, 0.024, 0.59, 9.3, 64, 180, 360], "Rh from the precursor alone, with no sink for its carbon": [0, 0.015, 0.54, 9.2, 64, 180, 360], "Rh from the precursor alone, if its residues can form solids, and its carbon graphite, with no barrier": [0, 0.043, 4.3, 22, 390, 9000, 140000], "C left in broken ligands by its first dose": [8.1, 10, 10, 9.8, 8.8, 7.5, 6.5], "at_175_°C_where_the_cycles_give_no_growth": {"left_on_each_nm2": {"CCHC*": 3.6}, "most_limiting_step": "CCHC* → CHC* + C*, in the dose and purge of Rh(CH2CHCH2)(CO)2. Its barrier on the bare face is 1.18 eV. Made ten times faster both ways, it raises the growth a few cycles later from 0.12 to 0.41, the most of 16 tried that pile up no residue. Over the last 20 of 200 more cycles the mean growth is 0.41 with that haste, and 0.12 without."}}, "rev-vdW-DF2, if every adsorbate crowds every other": {"50 to 175 °C": "no growth of Rh, with solid C favoured", "200 to 650 °C": "unlimited growth, with solid C favoured"}}, "one_simulated_cycle": {"about": "Cycle 4 of rev-vdW-DF2's simulation at 225 °C, on each nm². Only the largest amounts are given.", "doses": [{"dose": "Rh(CH2CHCH2)(CO)2", "gases_given_off_less_taken_up": {"CO(g)": 0.5, "C2H2(g)": 0.37, "Rh(CH2CHCH2)(CO)2(g)": -0.25, "H2(g)": 0.25}, "left_after_its_purge": {"CCHC*": 4.0}}, {"dose": "CH3CH(CH3)OH", "gases_given_off_less_taken_up": {}, "left_after_its_purge": {"CCHC*": 4.0}}]}, "simulated_window_up_to_400_°C": {"rev-vdW-DF2": "none", "r²SCAN+rVV10": "none", "optB88-vdW": "none", "RPBE": "none", "agreement": "No functional has one.", "rev-vdW-DF2, if every adsorbate crowds every other": "none"}}